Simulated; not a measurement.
{"about": "The threshold displacement energy is the least kinetic energy that one atom of a crystal has to be given for a defect to be left behind. It decides which ions and electrons damage the crystal in plasma etching, ion implantation and electron microscopy, and it depends strongly on the direction of the kick.", "case": "S, bonded to 3 Mo, in MoS2 (2H structure), kicked in one direction (random direction 5, along [−1 0.04 0.96 0.42], 4° from pointing at a bonded neighbour)", "series": ["Displacing S, bonded to 3 Mo, in MoS2 (2H structure), as the kick's direction (indexed in hexagonal axes) changes", "Displacing an atom X, bonded to 3 A, in crystals AX2 of the 2H structure, with the kick's direction fixed (random direction 5, along [−1 0.04 0.96 0.42], 4° from pointing at a bonded neighbour), as the crystal changes"], "method": "Born–Oppenheimer molecular dynamics in r²SCAN, in VASP (plane waves to 300 eV, the PAW files Mo_pv, S, the Γ point alone, no spin, and Gaussian smearing of 0.1 eV), in a cell of 150 atoms at the lattice constants of r²SCAN+rVV10. One atom of the relaxed crystal is given the kick, and our own velocity Verlet integrator moves the atoms on VASP's forces. Friction on the half of the atoms that lie farthest from the kick stands in for the rest of the crystal. A trajectory ends once every atom is back on a site of its own element, though not necessarily its first one, or once the damage has stopped changing. What is left is then relaxed, and counts as damage if an atom is still out of place and the cell lies over 0.5 eV above the perfect one. The kick is raised in strides of 20%, or more while no atom gets far, and the first stride that leaves damage is halved. Where an atom first went over 1.8 bonds and came back, at under two thirds of the threshold, the kicks 9.5% on either side are tried too. This is the bulk crystal, in which the next layer stops an atom that would leave a monolayer.", "limits": "The nuclei are classical and start at rest, with no thermal or zero-point motion, which would blur the threshold. The electrons stay in their lowest state without spin, so excited states and doping play no part. The cell as a whole is neutral, though a vacancy and an interstitial in it can take opposite charges. Damage counts as lasting if it's still there at the end, however small the barrier to its healing, so much of it may not survive at room temperature. A stronger kick doesn't always leave more damage, and a narrow window of damage can be missed between the kicks that were tried, or below them.", "tests_of_the_method": "The cell's size, the friction and the rules for ending a trajectory were tested without DFT, on 180 thresholds in eight classical models of Si, diamond, SiC, GaN, CdTe, quartz and MgO, against longer runs in cells of about 4,000 atoms with no friction, and with the damage relaxed in both. Of the thresholds for any damage, 60% were the same and 86% within 20%, but 8% differed by over a factor of 1.5, and those for a vacancy and an interstitial did about as well. In the same models a search in steps of 9.5% found a lower window of damage in a tenth of the cases, a median 30% lower. The PAW files' errors at short range are from two free atoms' energy in r²SCAN, in VASP at 400 eV, less that with all electrons, in PySCF. Of 24 relaxed vacancy–interstitial pairs that were drawn at random (in Al2O3, AlN, GaAs, Ge, MgO, Si3N4, SiC, SiGe, SiO2), and run for 0.5 ps at about 250 K, 24 lasted. ", "lab_check": "In crystals of this sort these thresholds haven't been checked against measurements. In oxides, the same method's least thresholds for O came out 60% and 72% under two measured ones.", "crystal_in_r²SCAN": {"name": "MoS2 (2H structure)", "axes_in_which_directions_are_indexed_Å": {"a": [3.173, 0.0, 0.0], "b": [-1.587, 2.748, 0.0], "c": [0.0, 0.0, 12.435]}, "volume_per_atom_Å³": 18.07, "masses_Da": {"Mo": 95.95, "S": 32.06}, "shortest_distance_between_the_supercell's_images_Å": 15.0, "the_struck_atom's_bonds_Å": {"Mo": [2.4, 2.4, 2.4]}, "note": "The cell, and so its axes and volume, are r²SCAN+rVV10's.", "the_struck_atom's_Bader_charge": -0.61, "mean_Bader_charges": {"Mo": 1.22, "S": -0.61}}, "direction": {"name": "random direction 5, along [−1 0.04 0.96 0.42], 4° from pointing at a bonded neighbour", "unit_vector": [-0.638, -0.338, 0.692], "atoms_near_its_line": [{"element": "Mo", "ahead_Å": 0.37, "aside_Å": 2.37}, {"element": "Mo", "ahead_Å": 0.45, "aside_Å": 2.36}, {"element": "S", "ahead_Å": 2.15, "aside_Å": 2.24}, {"element": "Mo", "ahead_Å": 2.4, "aside_Å": 0.16}, {"element": "S", "ahead_Å": 4.09, "aside_Å": 1.73}, {"element": "S", "ahead_Å": 4.17, "aside_Å": 1.52}]}, "threshold_displacement_energy_in_r²SCAN": {"for_any_lasting_damage": {"eV": 23.7, "between_eV": [22.6, 24.8]}, "for_a_vacancy_and_an_interstitial": {"eV": 23.7, "between_eV": [22.6, 24.8]}, "about": "Each is the middle of the two kicks that it lies between. The second needs an empty site: one that is left over when as many sites as possible are each given an atom of their own, within 0.8 of their shortest bond, or 0.65 for an atom of another element that has a nearer site. The second is usually sought up to three times the first, or 153 eV. The first also counts switched bonds and swapped atoms, if they cost over 0.5 eV. Either counts damage among any of the crystal's elements, and not only the struck one."}, "kicks_tried_in_r²SCAN": [{"kick_eV": 6.91, "outcome": "no damage: the crystal healed", "farthest_move_of_the_struck_atom_Å": 0.75, "most_kinetic_energy_of_another_atom_eV": 3.1, "fs": 64, "steps": 22, "drift_in_energy_as_percent_of_the_kick": 0.8}, {"kick_eV": 11.9, "outcome": "no damage: the crystal healed", "farthest_move_of_the_struck_atom_Å": 1.42, "most_kinetic_energy_of_another_atom_eV": 5.9, "fs": 246, "steps": 70, "drift_in_energy_as_percent_of_the_kick": 0.4}, {"kick_eV": 17.2, "outcome": "no damage: the crystal healed", "farthest_move_of_the_struck_atom_Å": 2.1, "most_kinetic_energy_of_another_atom_eV": 9.1, "fs": 290, "steps": 94, "drift_in_energy_as_percent_of_the_kick": -1.0}, {"kick_eV": 20.6, "outcome": "no damage: the crystal healed", "farthest_move_of_the_struck_atom_Å": 2.55, "most_kinetic_energy_of_another_atom_eV": 11.3, "fs": 377, "steps": 126, "drift_in_energy_as_percent_of_the_kick": -0.4}, {"kick_eV": 22.6, "outcome": "no damage: the crystal healed", "farthest_move_of_the_struck_atom_Å": 2.74, "most_kinetic_energy_of_another_atom_eV": 12.5, "fs": 414, "steps": 142, "drift_in_energy_as_percent_of_the_kick": -0.8}, {"kick_eV": 24.8, "outcome": "damage (empty sites: 1 S; atoms between sites or sharing one: 1 S)", "farthest_move_of_the_struck_atom_Å": 6.22, "most_kinetic_energy_of_another_atom_eV": 13.9, "stored_energy_eV": 6.05, "fs": 812, "steps": 186, "drift_in_energy_as_percent_of_the_kick": -1.1}], "course_of_the_weakest_damaging_kick_in_r²SCAN": {"kick_eV": 24.8, "columns": ["fs", "the struck atom's distance from its site, Å", "its kinetic energy, eV", "the cell's potential energy, eV"], "rows": [[3.71, 0.45, 22.53, 2.22], [5.69, 0.67, 18.07, 6.54], [7.98, 0.88, 9.11, 14.72], [12.42, 1.01, 0.7, 15.26], [18.01, 0.74, 7.18, 3.41], [26.3, 0.27, 7.63, 6.17], [39.93, 0.76, 6.35, 9.3], [58.81, 1.73, 3.19, 15.54], [87.36, 2.69, 0.9, 17.63], [132.12, 3.15, 0.8, 17.58], [196.41, 4.51, 0.62, 16.34], [298.23, 4.75, 0.0, 11.79], [444.49, 5.75, 0.27, 14.07], [663.24, 5.27, 0.03, 12.16]], "highest_potential_energy": {"eV": 19.99, "as_percent_of_the_kick": 81, "fs": 111.7, "the_struck_atom's_distance_from_its_site_Å": 3.06}, "most_kinetic_energy_of_another_atom": {"element": "Mo", "eV": 13.91, "fs": 18.0}, "closest_approaches_Å": {"Mo–Mo": 2.48, "Mo–S": 1.49, "S–S": 1.81}, "error_of_the_PAW_files_for_two_free_atoms_that_close_as_percent_of_the_kick": {"Mo–S": 1.2, "S–S": -0.4}}, "what_it_leaves_in_r²SCAN": {"kick_eV": 24.8, "the_struck_atom_ends": "between sites, 5.6 Å from its start", "empty_sites": [{"element": "S", "from_the_struck_atom's_site_Å": 0.0}], "atoms_out_of_place": 1, "those_atoms": [{"atom": "the struck S (number 2)", "moved_Å": 5.58, "nearest_site": "S", "from_that_site_Å": 1.35, "from_the_nearest_empty_site_or_its_periodic_image_Å": 5.58, "neighbours_Å": [["S", 1.86]]}], "atoms_that_took_a_like_atom's_site": 0, "stored_energy_eV": 6.05, "stored_as_percent_of_the_kick": 24}, "energies_by_method": {"about": "Single points in VASP, without spin, on the r²SCAN structures from the kick of 24.8 eV, each less the perfect cell's energy in the same method. They show how far the methods agree on the energies behind the threshold, and aren't thresholds themselves.", "potential_energy_of_its_highest_frame": {"r²SCAN": {"eV": 19.99}, "PBEsol": {"eV": 18.25, "percent_over_r²SCAN": -8.7}, "RPBE": {"eV": 19.24, "percent_over_r²SCAN": -3.7}, "HSE06": {"eV": 19.84, "percent_over_r²SCAN": -0.8}, "with_other_settings": {"r²SCAN on four k-points": {"eV": 19.96, "percent_over_r²SCAN": -0.1}, "r²SCAN at 500 eV, with the PAW files Mo_sv_GW, S_h": {"eV": 19.99, "percent_over_r²SCAN": 0.0}}, "the_methods_agree_on_its_sign": true}, "energy_stored_in_the_relaxed_damage": {"r²SCAN": {"eV": 6.05}, "PBEsol": {"eV": 5.59, "percent_over_r²SCAN": -7.6}, "RPBE": {"eV": 5.89, "percent_over_r²SCAN": -2.7}, "HSE06": {"eV": 6.09, "percent_over_r²SCAN": 0.6}, "with_other_settings": {"r²SCAN on four k-points": {"eV": 6.05, "percent_over_r²SCAN": -0.1}, "r²SCAN at 500 eV, with the PAW files Mo_sv_GW, S_h": {"eV": 6.05, "percent_over_r²SCAN": 0.0}}, "the_methods_agree_on_its_sign": true}, "spin": "In r²SCAN, a start from parallel moments on the atoms around the damage finds no lower state with spin."}, "projectiles_from_r²SCAN's_threshold_for_any_damage": {"about": "The least energy with which each could hand a free atom of this element 23.7 eV, in one head-on collision. These aren't a real ion's thresholds: it loses energy on its way in and pushes on several atoms at once, but in a compound can hand on more by way of another element's atom.", "ions_eV": {"H": 200.0, "He": 60.0, "B": 31.4, "F": 25.4, "Ar": 24.0, "As": 28.2, "Xe": 37.6}, "electron_keV": 273.0}, "structures": {"about": "Lengths are in Å, positions are Cartesian, and atoms are counted from 0.", "primitive_cell": {"symbols": ["Mo", "Mo", "S", "S", "S", "S"], "cell": [[3.1732, 0.0, 0.0], [-1.5866, 2.7481, 0.0], [0.0, 0.0, 12.4355]], "positions": [[0.0, 1.832, 3.1089], [1.5866, 0.916, 9.3266], [0.0, 1.832, 7.7709], [1.5866, 0.916, 4.6646], [1.5866, 0.916, 1.5531], [0.0, 1.832, 10.8823]]}, "struck_atom_of_the_primitive_cell": 2, "supercell_in_primitive_vectors": [[3, 2, -1], [2, 3, 1], [5, 0, 0]], "struck_atom_of_the_supercell": {"number": 2, "starts_at": [0.0, 1.832, 7.773]}, "supercell_after_the_kick_of_24.8_eV": {"symbols": ["Mo", "Mo", "S", "S", "S", "S", "Mo", "Mo", "S", "S", "S", "S", "Mo", "Mo", "S", "S", "S", "S", "Mo", "Mo", "S", "S", "S", "S", "Mo", "Mo", "S", "S", "S", "S", "Mo", "Mo", "S", "S", "S", "S", "Mo", "Mo", "S", "S", "S", "S", "Mo", "Mo", "S", "S", "S", "S", "Mo", "Mo", "S", "S", "S", "S", "Mo", "Mo", "S", "S", "S", "S", "Mo", "Mo", "S", "S", "S", "S", "Mo", "Mo", "S", "S", "S", "S", "Mo", "Mo", "S", "S", "S", "S", "Mo", "Mo", "S", "S", "S", "S", "Mo", "Mo", "S", "S", "S", "S", "Mo", "Mo", "S", "S", "S", "S", "Mo", "Mo", "S", "S", "S", "S", "Mo", "Mo", "S", "S", "S", "S", "Mo", "Mo", "S", "S", "S", "S", "Mo", "Mo", "S", "S", "S", "S", "Mo", "Mo", "S", "S", "S", "S", "Mo", "Mo", "S", "S", "S", "S", "Mo", "Mo", "S", "S", "S", "S", "Mo", "Mo", "S", "S", "S", "S", "Mo", "Mo", "S", "S", "S", "S"], "cell": [[6.3464, 5.4961, -12.4355], [1.5866, 8.2442, 12.4355], [15.8659, 0.0, 0.0]], "positions": [[0.0, 1.83, 3.06], [1.54, 0.93, 9.47], [4.69, 4.55, 6.43], [1.6, 0.94, 4.61], [1.56, 0.89, 1.5], [-0.03, 1.81, 11.0], [3.16, 1.81, 2.99], [4.74, 0.91, 9.44], [3.1, 1.89, 7.95], [4.76, 0.95, 4.59], [4.76, 0.88, 1.48], [3.14, 1.72, 11.07], [1.56, 4.58, 2.99], [3.08, 3.61, 9.63], [1.6, 4.49, 7.96], [3.13, 3.64, 4.47], [3.15, 3.65, 1.43], [1.47, 4.6, 11.07], [6.35, 1.82, 3.0], [7.93, 0.9, 9.39], [6.32, 1.89, 7.92], [7.92, 0.93, 4.62], [7.97, 0.89, 1.51], [6.37, 1.73, 11.03], [4.76, 4.58, 2.97], [6.4, 3.62, 9.59], [4.73, 4.56, 8.29], [6.38, 3.65, 4.49], [6.37, 3.65, 1.44], [4.76, 4.58, 11.13], [3.16, 7.34, 3.01], [4.75, 6.48, 9.59], [3.21, 7.27, 7.92], [4.76, 6.45, 4.49], [4.76, 6.44, 1.44], [3.1, 7.39, 11.03], [9.52, 1.83, 3.08], [11.12, 0.91, 9.34], [9.5, 1.85, 7.82], [11.1, 0.93, 4.65], [11.12, 0.91, 1.55], [9.55, 1.81, 10.92], [7.95, 4.58, 3.01], [9.53, 3.66, 9.4], [7.87, 4.56, 7.92], [9.5, 3.67, 4.62], [9.56, 3.65, 1.51], [8.02, 4.6, 11.03], [6.36, 7.34, 3.01], [7.93, 6.41, 9.44], [6.3, 7.29, 7.92], [7.91, 6.4, 4.6], [7.96, 6.43, 1.49], [6.41, 7.39, 11.03], [4.76, 10.08, 3.08], [6.35, 9.17, 9.4], [4.76, 10.05, 7.82], [6.34, 9.14, 4.62], [6.35, 9.2, 1.52], [4.75, 10.11, 10.92], [12.69, 1.83, 3.1], [14.33, 0.94, 9.4], [12.77, 1.83, 7.81], [14.3, 0.93, 4.65], [14.26, 0.91, 1.54], [12.7, 1.81, 10.92], [11.11, 4.58, 3.09], [12.72, 3.64, 9.37], [11.11, 4.55, 7.82], [12.7, 3.67, 4.65], [12.69, 3.66, 1.54], [11.14, 4.59, 10.91], [9.52, 7.33, 3.09], [11.11, 6.4, 9.34], [9.48, 7.3, 7.82], [11.1, 6.41, 4.65], [11.12, 6.42, 1.55], [9.56, 7.35, 10.92], [7.93, 10.08, 3.1], [9.52, 9.17, 9.34], [7.91, 10.09, 7.82], [9.51, 9.15, 4.66], [9.53, 9.17, 1.56], [7.95, 10.1, 10.91], [6.35, 12.83, 3.11], [7.93, 11.94, 9.37], [6.39, 12.89, 7.81], [7.94, 11.91, 4.66], [7.93, 11.91, 1.55], [6.33, 12.84, 10.92], [14.28, 4.58, 3.08], [15.86, 3.62, 9.47], [14.34, 4.5, 7.84], [15.89, 3.67, 4.6], [15.82, 3.65, 1.49], [14.26, 4.59, 10.94], [12.69, 7.33, 3.11], [14.28, 6.39, 9.35], [12.7, 7.3, 7.77], [14.29, 6.4, 4.65], [14.27, 6.42, 1.54], [12.7, 7.34, 10.88], [11.11, 10.08, 3.11], [12.69, 9.16, 9.31], [11.09, 10.09, 7.77], [12.7, 9.16, 4.67], [12.7, 9.16, 1.57], [11.12, 10.07, 10.88], [9.52, 12.82, 3.09], [11.09, 11.92, 9.34], [9.48, 12.92, 7.83], [11.11, 11.93, 4.65], [11.1, 11.9, 1.55], [9.52, 12.81, 10.94], [15.86, 7.33, 3.08], [17.44, 6.4, 9.44], [15.9, 7.29, 7.82], [17.47, 6.39, 4.58], [17.42, 6.44, 1.47], [15.82, 7.35, 10.92], [14.28, 10.08, 3.11], [15.86, 9.16, 9.33], [14.28, 10.08, 7.77], [15.88, 9.15, 4.65], [15.86, 9.17, 1.55], [14.27, 10.07, 10.87], [12.7, 12.82, 3.08], [14.27, 11.9, 9.33], [12.68, 12.87, 7.82], [14.28, 11.92, 4.65], [14.29, 11.9, 1.55], [12.69, 12.77, 10.91], [17.45, 10.08, 3.09], [19.03, 9.16, 9.39], [17.47, 10.06, 7.79], [19.04, 9.14, 4.62], [19.03, 9.2, 1.51], [17.42, 10.1, 10.9], [15.87, 12.82, 3.09], [17.45, 11.91, 9.33], [15.86, 12.85, 7.79], [17.45, 11.91, 4.65], [17.46, 11.91, 1.55], [15.87, 12.79, 10.9], [19.04, 12.83, 3.11], [20.63, 11.92, 9.34], [19.04, 12.83, 7.78], [20.63, 11.9, 4.66], [20.63, 11.92, 1.55], [19.04, 12.82, 10.88]]}}, "run_times": ["r²SCAN+rVV10 relaxation of the crystal's own cell in VASP (6 atoms): 153 s on 16 vCPUs (AMD EPYC).", "r²SCAN relaxation in VASP (150 atoms): 508 s on 32 vCPUs (AMD EPYC).", "a leg of a r²SCAN trajectory in VASP, 11 runs (150 atoms): 758 to 3,697 s each on 32 vCPUs (AMD EPYC, Intel Xeon).", "r²SCAN relaxation after a trajectory, in VASP (150 atoms): 947 s on 32 vCPUs (AMD EPYC).", "single points in VASP (r²SCAN, PBEsol, RPBE), 3 runs (150 atoms): 294 to 395 s each on 32 vCPUs (AMD EPYC, Intel Xeon).", "single point in VASP (r²SCAN), 7 runs (150 atoms): 332 to 937 s each on 32 vCPUs (AMD EPYC).", "single points in VASP (r²SCAN, HSE06), 3 runs (150 atoms): 2,336 to 2,987 s each on 32 vCPUs (AMD EPYC).", "r²SCAN single point in VASP, with Bader's charges by critic2 (150 atoms): 210 s on 32 vCPUs (AMD EPYC)."]}